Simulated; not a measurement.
{"formula": "Nb2Rh3In2", "space_group": "R-3m", "property": "Bader charges", "method": {"name": "r²SCAN, with Bader's analysis of the density", "program": "our DFT code", "known_error": "In our tests on over 100 crystals, our DFT code's and VASP's mean charges of an element differed by 0.01 e in the median, and by about 0.3 e at most, in perchlorates, where our DFT code's match a calculation with all the electrons."}, "notes": ["Sites are numbered by element in the order of the structure's list, and are given only where an element's atoms differ by 0.05 e or more.", "A Bader charge is not an oxidation state: in a salt it's usually smaller, and in an alloy it also counts how the atoms share the space.", "Our own script averages the atoms' charges, and gives any maximum of the density on a bond between two like atoms of a non-metal or metalloid to those atoms.", "Electrons between the atoms, as in an electride, count as an atom's unless the density has a maximum there.", "The remaining notes are on the crystal's structure and ground state.", "r²SCAN can give a metal moments that are too large, or that the real one lacks, and can choose the wrong order."], "caution": "The crystal's structure or ground state is in some doubt; see the notes after the results.", "values": {"mean_charges_e": {"Nb": 1.33, "Rh": -1.07, "In": 0.27}, "charges_of_unlike_sites_e": {"Rh1": -0.75, "Rh2": -1.23}, "mean_basin_volumes_Å3": {"Nb": 14.1, "Rh": 19.1, "In": 20.5}}, "structure": {"cell": {"a": 4.468, "c": 21.916}, "sites": [["Nb", "6c", 0, 0, 0.3812], ["Rh", "3a", 0, 0, 0], ["Rh", "6c", 0, 0, 0.2625], ["In", "6c", 0, 0, 0.13]], "relaxed_in": "r²SCAN", "starting_structure": "a calculated one from the Alexandria database"}, "ground_state": {"method": "r²SCAN", "program": "our DFT code", "energy_above_hull_meV_per_atom": 76, "magnetic_order": "ferromagnetic"}, "notes_on_the_results": {"notes": ["The remaining notes are on the crystal's structure and ground state.", "The ground state leaves out spin–orbit coupling, which is strong on Rh, and can change or remove the moments, and with them the order and any gap."]}, "run_times": {"this_property": ["Our DFT code, r²SCAN single point with Bader charges (7 atoms, 1,600 k-points, spin-polarised): 58 s on 16 vCPUs (Intel Xeon)."]}}